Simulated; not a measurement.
{"formula": "ZnWO4", "space_group": "P2/c", "property": "the electronic and static permittivities, Born charges and optical vibrations at Γ", "method": {"name": "the dielectric response, starting from the crystal as relaxed in B3LYP", "program": "our DFT code", "run_in": "B3LYP", "as_run": ["Our DFT code calculated the response to a field and the vibrations at Γ by perturbation theory in B3LYP, for the relaxed crystal. The force constants come from a coarser k-mesh than usual, and are corrected by the change that r²SCAN shows between the two."], "by_quantity": ["birefringence: B3LYP, of the electrons alone, at long wavelengths; in size", "refractive index: B3LYP, of the electrons alone, at long wavelengths"], "in_general": "Perturbation theory gives the electronic permittivity and, except in most magnets, the Born charges. Where it can't take the ground state's functional, another stands in. Harmonic vibrations give the ions' part. Against measurements, r²SCAN's electronic permittivity was typically 5% off (HSE06's 2%), at worst 31% high or 66% low, and the top frequency 3%. Across 120 crystals, r²SCAN's static permittivity was typically 4% off below 20, and 21% above. Our DFT code gives the electrons' response and force constants. A repeat uses VASP. Our own scripts take slopes where runs give only forces or Berry phases, impose symmetry and sum rules, find the modes, and apply Gonze and Lee's formulas."}, "notes": ["Our DFT code calculated the response to a field and the vibrations at Γ by perturbation theory in B3LYP, for the relaxed crystal. The force constants come from a coarser k-mesh than usual, and are corrected by the change that r²SCAN shows between the two."], "values": {"electronic_permittivity": 4.46, "static_permittivity": 19.4, "refractive_index": 2.112, "birefringence": 0.16, "lowest_optical_vibration_at_Γ_in_cm⁻¹": 77, "highest_vibration_at_Γ_without_the_longitudinal_shift_in_cm⁻¹": 904, "highest_vibration_at_Γ_with_the_longitudinal_shift_in_cm⁻¹": 904}, "structure": {"cell": {"a": 4.732, "b": 5.834, "c": 4.95, "beta": 90.95}, "sites": [["Zn", "2e", 0, 0.1866, 0.25], ["W", "2f", 0.5, 0.6819, 0.25], ["O", "4g", 0.2463, 0.1295, 0.5966], ["O", "4g", 0.2863, 0.3942, 0.0612]], "relaxed_in": "B3LYP", "starting_structure": "a measured one from the Crystallography Open Database"}, "notes_on_the_results": {"notes": ["Electronic permittivity ε∞, with the ions held: 4.19 along b, and from 4.33 to 4.87 in the plane of a and c, with a mean of 4.46. Well below the gap and above the vibrations, the mean gives a refractive index of 2.112, and the birefringence is 0.160.", "Born charges in e, as means over directions: Zn +2.91 (principal values +2.60, +2.71 and +3.42), W +6.12 (principal values +5.19, +5.68 and +7.49), O1 −2.17 (principal values −4.13, −1.39 and −0.99), O2 −2.34 (principal values −3.83, −2.19 and −1.02).", "Static permittivity, with the ions free and the cell held: 15.9 along b, and from 18.3 to 23.8 in the plane of a and c, with a mean of 19.4. Of the 14.9 that the ions add to the mean, 3.96 comes from the vibration at 236 cm⁻¹ (kinetic energy 78% O, 12% Zn and 10% W), 3.39 from that at 130 cm⁻¹ (52% Zn, 38% O and 11% W) and 2.37 from that at 130 cm⁻¹ (79% Zn and 14% W). The polar vibrations' mean frequency, weighted by what each adds and taken over inverse squares, is 177 cm⁻¹.", "Optical vibrations at Γ, without the longitudinal shift, run from 77 to 904 cm⁻¹, and number 33. The lowest one's kinetic energy is 73% W and 20% Zn, and the highest one's 96% O. With the field that a long polar wave brings, the polar vibrations reach 902 cm⁻¹ at most, so the highest frequency is still the 904 of one that isn't polar."]}, "run_times": {"this_calculation": ["Our DFT code, B3LYP DFPT Γ-point phonons with their ground state (12 atoms, 36 k-points): 9.1 min on 16 vCPUs (Intel Xeon).", "Our DFT code, r²SCAN DFPT Γ-point phonons with their ground state, 2 runs (12 atoms): 95 s (72 k-points) and 3.3 min (36 k-points) on 16 vCPUs (Intel Xeon).", "Our DFT code, B3LYP single point (12 atoms, 3×3×3 k-mesh): 23 s on 16 vCPUs (AMD EPYC).", "Our DFT code, B3LYP DFPT permittivity and Born charges with their ground state, 2 runs (12 atoms): 75 s (3×3×3 k-mesh) and 14 min (72 k-points) on 16 vCPUs (Intel Xeon).", "Together these used 7.8 vCPU-hours."]}}